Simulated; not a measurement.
{"formula": "Ag5SbSe4", "space_group": "Cmc2_1", "property": "Mössbauer parameters", "of": {"nucleus": "121Sb"}, "method": {"name": "r²SCAN", "program": "dft", "known_error": "In our tests its isomer shifts missed 16 measured ones by 0.5 mm/s on average, and its quadrupole couplings missed 83 measured ones of various elements, three of them Sb's, by 10% in the median."}, "notes": ["The parameters are for atoms at rest. Velocities are for the γ ray of 37.13 keV. The coupling is eQVzz, for the ground level's tabulated quadrupole moment Q of −543 mb (Stone, IAEA, INDC(NDS)-0833, 2021).", "The isomer shift is against InSb, from the density at the nucleus by a straight line that is fitted to the measured shifts of 16 sites. In our tests that line put InSb itself at +0.47 mm/s, and not at zero. How well it ranks similar crystals hasn't been tested.", "Spin–orbit coupling is left out, which can move the gradients at and beside Sb. In our tests it moved some heavy elements' by next to nothing, and Bi's in Bi₂Se₃ by over half.", "The remaining notes are on the crystal's structure and ground state.", "r²SCAN puts Cu's and Ag's filled d levels too high, so such a compound's gap is typically 0.6 to 1.1 eV too narrow, and can close."], "values": {"sites": {"Sb": {"isomer_shift_mm_per_s": -3.86, "quadrupole_coupling_mm_per_s": 10.07, "Vzz_1e21_V_per_m2": -23.0, "asymmetry": 0.2, "Vzz_axis": "at 55° to its shortest bond (to Se)"}}}, "structure": {"cell": {"a": 8.112, "b": 12.874, "c": 9.038}, "sites": [["Ag", "4a", 0, 0.1433, 0], ["Ag", "8b", 0.1787, 0.3853, 0.1706], ["Ag", "8b", 0.1856, 0.0508, 0.3686], ["Sb", "4a", 0, 0.3167, 0.5701], ["Se", "4a", 0, 0.0262, 0.6537], ["Se", "4a", 0, 0.4909, 0.9751], ["Se", "8b", 0.236, 0.2599, 0.3955]], "relaxed_in": "r²SCAN", "starting_structure": "a calculated one from the Open Quantum Materials Database"}, "ground_state": {"method": "r²SCAN", "program": "dft", "energy_above_hull_meV_per_atom": 0, "magnetic_order": "none"}, "notes_on_the_results": {"notes": ["By Löwdin's projections, Sb's valence shell holds 1.81 s and 2.62 p electrons, of which the p orbital along the axis of Vzz holds 1.05 electrons, and the two across it 0.79 each on average. These counts move charge from anions to cations, so they compare only between sites with like neighbours, and to about 0.03 electron. In our tests such counts followed large changes of a gradient, but not always those of about 10%. In a few test crystals an s electron was worth about −19 mm/s of shift, and a p electron +1."]}, "run_times": {"this_property": ["r²SCAN single point with electric field gradients (20 atoms, 96 k-points): 77 s on 4 vCPUs (AMD EPYC).", "r²SCAN single point (20 atoms, 96 k-points): 1.9 min on 4 vCPUs (AMD EPYC).", "Together these used 13 vCPU-minutes."]}}